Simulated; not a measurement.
{"property": "adsorption energy", "adsorbate": "BF3", "adsorbate_name": "boron trifluoride", "adsorbate_formula": "BF3", "surface": "bare anatase TiO₂(101)", "series": ["Adsorption of compounds of B on bare anatase TiO₂(101), changing the ligands", "Adsorption of the compounds MF3 on bare anatase TiO₂(101), changing the central atom M", "Adsorption of BF3 on bare oxides, changing the oxide"], "definition": "The energy of the slab with one adsorbate, less those of the relaxed clean slab and the free adsorbate, so that a negative one means binding. It has no zero-point, thermal or spin–orbit term.", "method": "Plane-wave PAW DFT, with a dipole correction and Gaussian smearing of 0.01 eV, extrapolated to none. r²SCAN+rVV10 relaxed the slabs at a cutoff of 570 eV with the Γ point. rev-vdW-DF2, RPBE-D3, HSE06-D3 and ωB97M-V are self-consistent single points on those structures, at 510 eV (570 for ωB97M-V). D3 is the dftd3 library's, with zero damping for RPBE and Becke–Johnson damping for HSE06. The free adsorbate is in a box, at Γ. The DFT code's cutoffs are the middle of a smooth edge, and its single points have its search for lower electronic states. The slab's runs have no spin, and that with the adsorbate was tested for a magnetic state.", "slab": "The slab was cut from the bulk crystal, with 4 corrugated layers, of which the lowest is held. Its back is bare and relaxed. Its cell has 96 O and 48 Ti, and one adsorbate on one side, which is 0.86 per nm².", "search": "The learned potential PET-MAD with D3 and another learned potential proposed poses from 208 starts and 48 further moves. DFT took a few steps in 10 trials, and went on to relax 5. The search was for the whole molecule, and didn't look for its reactions, whose products may lie much lower. Starts were put in contact, so a barrier may lie between the gas and a structure here.", "known_errors": "Against 25 measured energies of small molecules on bare MgO, TiO₂ and ZnO, r²SCAN+rVV10 passed our check. It missed them by 0.12 eV on average (20% of their mean), always binding too strongly, and changes between like cases by 0.08 eV (23%). The other methods' errors in the energies were 9% in rev-vdW-DF2, 17% in RPBE-D3, 24% in HSE06-D3 and 19% in ωB97M-V. None of those adsorbates had B or F, so this case counts as unchecked. In 76 adsorptions of molecules on silicon and, less often, its oxide and nitride, mostly weak ones, the mean differences from our values corrected to CCSD(T) were 8% (0.05 eV) for r²SCAN+rVV10, 10% for rev-vdW-DF2, 12% for ωB97M-V, 15% for RPBE-D3 and 17% for HSE06-D3. In 70 random cases, two searches that were at least as thorough as this one differed by over 0.05 eV in five (by up to 1.2 eV, or about 50%), and in a sixth only one of them found a minimum with the molecule whole. So a lower structure is missed in a few per cent or more. In 25 cases, 1.3 to 2 times the area moved the energy by 0.02 eV on average (1%), and 0.19 at most. In 27 cases on nine crystalline faces, a slab half as thick again moved it by 0.01 eV on average (1%) and 0.08 at most, but on rutile TiO₂(110) the thickness moved it by up to 0.3 eV (12%).", "adsorption_energy_eV": {"r²SCAN+rVV10": -1.16, "rev-vdW-DF2": -0.91, "RPBE-D3": -0.66, "HSE06-D3": -1.12, "ωB97M-V": -1.11}, "agreement": "The 5 functionals agree on the sign. They span 0.50 eV, or 43% of r²SCAN+rVV10's value.", "log10_of_the_desorption_rate_per_s": {"about": "Only an estimate, which takes the binding energy for the barrier. Its prefactor of 1e16 per second is assumed, and could be off by two or three powers of ten. Each 0.1 eV of error in the energy is about another, and r²SCAN+rVV10 mostly binds too strongly, so the true rate is probably higher, and may lie outside the range. A reaction may come first.", "150 °C": {"r²SCAN+rVV10": 2, "range_over_the_functionals": [2, 8]}, "300 °C": {"r²SCAN+rVV10": 6, "range_over_the_functionals": [6, 10]}}, "in_r²SCAN+rVV10": {"geometry": {"about": "A bond here is a distance within 0.4 Å of the sum of two covalent radii, or 0.3 Å with H.", "binding": "1 of its F is bonded to 1 Ti of the surface; its B is bonded to 1 O of the surface.", "bonds_to_the_surface": {"adsorbate F (which had bonds to 1 B) to surface Ti (which had bonds to 5 O)": {"ang": [2.03], "bond_index_ICOBI": [0.35]}, "adsorbate B (which had bonds to 3 F) to surface O (which had bonds to 2 Ti)": {"ang": [1.48], "bond_index_ICOBI": [0.75]}}, "height_of_its_lowest_F_over_the_outermost_O_ang": 1.24, "its_most_changed_bonds_free_and_adsorbed_ang": {"B–F": [[1.311, 1.541], [1.311, 1.346], [1.311, 1.346]]}, "angles_free_and_adsorbed_deg": {"at its bonded B": [[120.0, 120.0, 120.0], [108.2, 108.3, 116.7]]}, "largest_move_in_the_slab_but_for_H_ang": {"O": 0.15}, "shortest_distance_to_its_periodic_images_ang": 8.51}, "parts_of_the_energy_eV": {"straining_the_slab": 0.56, "straining_the_adsorbate": 1.99, "joining_the_two_in_those_shapes": -3.71}, "rVV10's_term_within_the_whole_eV": -0.2, "bader_charges_e": {"net_on_the_adsorbate's_atoms": 0.02, "at_its_closest_bonds_before_and_after": {"adsorbate F (which had bonds to 1 B)": [-0.84, -0.78], "surface Ti (which had bonds to 5 O)": [2.29, 2.37], "adsorbate B (which had bonds to 3 F)": [2.51, 2.51], "surface O (which had bonds to 2 Ti)": [-1.04, -1.34]}}, "dipole_of_the_free_adsorbate_debye": 0.0, "shift_of_the_vacuum_level_on_adsorption_eV": 0.87, "vibrations": {"about": "Harmonic and unscaled. The slab is fixed but for atoms bonded to the adsorbate (unless 6.5 or more times as heavy as their partner), so some modes are partly the slab's. The zero-point change is with all of it fixed. The adsorbed list has only modes with over 12% of their kinetic energy on the adsorbate. Modes against the surface are rough, and those under 100 cm⁻¹ aren't listed.", "free_per_cm": [1465, 1461, 886, 684, 477, 476], "adsorbed_per_cm": [1295, 1097, 882, 723, 615, 548, 492, 445, 362, 342, 331, 289, 196, 158, 100], "change_of_zero_point_energy_on_adsorption_eV": 0.02}, "other_relaxed_structures": [{"binding": "Its B is bonded to 1 O of the surface; 2 of its F are each bonded to 1 Ti of the surface.", "closest_bonds": ["adsorbate B (which had bonds to 3 F) to surface O (which had bonds to 2 Ti), 1.50 Å", "adsorbate F (which had bonds to 1 B) to surface Ti (which had bonds to 5 O), 2.38 Å"], "energy_from_the_same_zero_eV": -1.04}], "structure": {"about": "In Å, from the slab's nearest atom, with z along the outward normal.", "cell_ang": [[11.325, 0.0, 0.0], [0.0, 10.247, 0.0], [0.0, 0.0, 30.0]], "adsorbate": ["B 0.00 -0.39 1.43", "F 1.14 -0.06 2.06", "F -1.15 -0.06 2.05", "F 0.00 -1.91 1.19"], "nearest_atoms_of_the_slab": ["O 0.00 0.00 0.00", "Ti 0.00 -1.81 -0.84", "O 1.91 -2.21 -0.75", "O -1.92 -2.21 -0.76", "O 0.00 -3.64 -1.46", "Ti 0.00 1.11 -1.53", "O -3.78 -0.11 -0.05", "O 3.77 -0.11 -0.05", "O 0.00 -0.75 -2.33", "O -1.89 1.46 -1.48"]}}, "orbital_levels_from_the_vacuum_eV": {"about": "A thin slab's edges differ from a thick crystal's, and may be those of either face. An empty level within 1.2 eV of the vacuum is left out.", "r²SCAN+rVV10": {"clean_slab_over_the_whole_zone": {"highest_filled": -7.73, "lowest_empty": -4.96}, "free_adsorbate": {"highest_filled": -10.54}, "clean_slab_on_the_mesh": {"highest_filled": -7.85, "lowest_empty": -4.96}, "with_the_adsorbate_on_the_mesh": {"highest_filled": -8.71, "lowest_empty": -5.83, "shares_of_those_on_the_adsorbate": [0.0, 0.0]}}, "HSE06": {"clean_slab_over_the_whole_zone": {"highest_filled": -8.46, "lowest_empty": -4.55}, "free_adsorbate": {"highest_filled": -11.84}, "clean_slab_on_the_mesh": {"highest_filled": -8.58, "lowest_empty": -4.55}, "with_the_adsorbate_on_the_mesh": {"highest_filled": -9.47, "lowest_empty": -5.45, "shares_of_those_on_the_adsorbate": [0.0, 0.0]}}}, "runs_below": "They are those on the slab with its adsorbate, and any that ran out of memory. The references' had like inputs, and are left out with their warnings. The first steps were stopped after six on purpose, which the DFT code can call a failure.", "run_times": ["relaxations with a learned potential, and not DFT (148 atoms): 23 s on one shared H100.", "search for poses with the learned potential PET-MAD-S 1.6.0 and D3 (148 atoms): 2,086 s on 16 vCPUs (AMD EPYC).", "r²SCAN+rVV10 first steps from several poses in the DFT code, 3 runs (148 atoms): 244 to 517 s each on 8 vCPUs (AMD EPYC).", "r²SCAN+rVV10 relaxation, 4 runs (148 atoms): 87 to 313 s each on 8 vCPUs (AMD EPYC).", "r²SCAN+rVV10 forces at displaced structures, for vibrations, in the DFT code (148 atoms): 1,560 s on 8 vCPUs (AMD EPYC).", "r²SCAN+rVV10 single point, 2 runs (148 atoms): 232 to 362 s each on 8 vCPUs (AMD EPYC).", "rev-vdW-DF2 and RPBE single points (148 atoms): 66 s on 8 vCPUs (AMD EPYC).", "HSE06 single point (148 atoms): 18 s on one H200.", "ωB97M-V single point (148 atoms): 28 s on one H200."]}